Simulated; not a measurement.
{"formula": "EuCu4P3", "space_group": "P4/mmm", "property": "plasma frequency and Fermi velocity", "method": {"name": "r²SCAN", "program": "The DFT code and BoltzTraP2 26.3.1", "known_error": "In our tests on 28 metals, its plasma frequencies missed the measured ones by 13% in the median and were mostly too high, most of all in the magnets Fe and FeSn, at 1.7 and 2.6 times the measured."}, "notes": ["BoltzTraP2 interpolated the bands from 168 irreducible k-points. The sums over the Fermi surface are at 300 K, without spin–orbit coupling. The plasma frequency is Drude's, unscreened. All electrons are taken to have one mean free path λ, which isn't calculated. Correlations that make electrons heavier are left out.", "These are the figures of the magnetic order that is given, and can change much with that order.", "The remaining notes are on the crystal's structure and ground state.", "r²SCAN puts Eu's filled 4f levels too high, which narrows the gap of a compound of divalent Eu or closes it, and its volume can be 5% too small. It also binds trivalent Eu too weakly, by about 0.6 eV for each Eu atom beyond its usual error, in our test against measurement.", "r²SCAN can choose the wrong magnetic order in a metal."], "structure": {"cell": {"a": 4.011, "c": 7.426}, "sites": [["Eu", "1a", 0, 0, 0], ["Cu", "4i", 0, 0.5, 0.3255], ["P", "1b", 0, 0, 0.5], ["P", "2h", 0.5, 0.5, 0.1528]], "relaxed_in": "r²SCAN", "starting_structure": "a measured one from the Crystallography Open Database"}, "values": {"plasma_frequency_eV": 3.72, "rms_fermi_velocity_1e5_m_per_s": 5.13, "resistivity_times_mean_free_path_1e-16_ohm_m2": 19.3, "lowest_plasma_frequency_eV": 3.56, "highest_plasma_frequency_eV": 3.79, "resistivity_times_mean_free_path_along_best_axis_1e-16_ohm_m2": 18.7, "resistivity_times_mean_free_path_along_worst_axis_1e-16_ohm_m2": 20.7, "spin_polarisation_of_current_percent": -1}, "ground_state": {"method": "r²SCAN", "program": "dft", "energy_above_hull_meV_per_atom": 0, "magnetic_order": "ferromagnetic"}, "notes_on_the_results": {"notes": ["The plasma frequency is 3.79 eV in the ab plane and 3.56 along c, with a root mean square of 3.72.", "The resistivity times λ is 18.7 × 10⁻¹⁶ Ω m² in the ab plane and 20.7 along c, with a harmonic mean of 19.3.", "The mean plasma frequency is 2.61 eV for the majority spin and 2.65 eV for the minority spin, which add in squares. In these sums the two spins have 0.16 and 0.14 states per eV and atom, with root-mean-square velocities of 5.01 and 5.26 × 10⁵ m/s. With one relaxation time, the current's spin polarisation is 1%, in favour of the minority spin."]}, "run_times": {"this_property": ["r²SCAN single point with band energies, 3 runs (8 atoms, 784 k-points, spin-polarised): from 13 s (bands at 72 k-points) to 23 s (bands at 320 k-points) on 16 vCPUs (AMD EPYC), summing to 53 s.", "BoltzTraP2, band interpolation and Boltzmann transport, 2 runs (8 atoms, 11 bands): 9 s (72 irreducible k-points) and 9 s (168 irreducible k-points) on 4 vCPUs (AMD EPYC).", "Together these used 15 vCPU-minutes."]}}